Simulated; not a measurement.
{"formula": "CoBr2", "space_group": "P-3m1", "property": "the electronic and static permittivities, Born charges and optical vibrations at Γ", "method": {"name": "the dielectric response, starting from the crystal as relaxed in BLYP", "program": "our DFT code", "run_in": "BLYP", "as_run": ["Our DFT code calculated the response to a field and the vibrations at Γ by perturbation theory in BLYP, for the relaxed crystal, in its magnetic order and averaged over that order's domains."], "by_quantity": ["birefringence: BLYP, of the electrons alone, at long wavelengths; in size", "refractive index: BLYP, of the electrons alone, at long wavelengths"], "in_general": "Perturbation theory gives the electronic permittivity and, except in most magnets, the Born charges. Where it can't take the ground state's functional, another stands in. Harmonic vibrations give the ions' part. Against measurements, r²SCAN's electronic permittivity was typically 5% off (HSE06's 2%), at worst 31% high or 66% low, and the top frequency 3%. Across 120 crystals, r²SCAN's static permittivity was typically 4% off below 20, and 21% above. Our DFT code gives the electrons' response and force constants. A repeat uses VASP. Our own scripts take slopes where runs give only forces or Berry phases, impose symmetry and sum rules, find the modes, and apply Gonze and Lee's formulas.", "caveats": ["In our tests r²SCAN's ε∞ was 7% above measurement in GaAs, but 29% in Cu₂O, whose band edge has d states."]}, "notes": ["Our DFT code calculated the response to a field and the vibrations at Γ by perturbation theory in BLYP, for the relaxed crystal, in its magnetic order and averaged over that order's domains."], "caution": "Some of these results are doubtful; see the notes after them.", "values": {"electronic_permittivity": 3.68, "static_permittivity": 5.8, "refractive_index": 1.919, "birefringence": 0.841, "lowest_optical_vibration_at_Γ_in_cm⁻¹": 85, "highest_vibration_at_Γ_without_the_longitudinal_shift_in_cm⁻¹": 171, "highest_vibration_at_Γ_with_the_longitudinal_shift_in_cm⁻¹": 178}, "structure": {"cell": {"a": 3.868, "c": 10.699}, "sites": [["Co", "1a", 0, 0, 0], ["Br", "2d", "1/3", "2/3", 0.1329]], "relaxed_in": "BLYP", "starting_structure": "a calculated one from the Materials Project"}, "notes_on_the_results": {"notes": ["Electronic permittivity ε∞, with the ions held: 4.66 in the plane of a and b and 1.74 along c, with a mean of 3.68. Well below the gap and above the vibrations, the mean gives a refractive index of 1.919, and the birefringence is 0.841, with the lower index for a field along c. In BLYP, whose gaps are usually too narrow, the least direct gap is only 0.50 eV, so the index and the figures that follow from it may be too large. In our tests r²SCAN's ε∞ was 7% above measurement in GaAs, but 29% in Cu₂O, whose band edge has d states.", "Born charges in e, as means over directions: Co +1.97 (principal values +0.55, +2.68 and +2.68), Br −0.98 (principal values −1.34, −1.34 and −0.28).", "Static permittivity, with the ions free and the cell held: 7.77 in the plane of a and b and 1.82 along c, with a mean of 5.79. Of the 2.11 that the ions add to the mean, 2.08 comes from the vibration at 138 cm⁻¹ (kinetic energy 73% Co and 27% Br). The polar vibrations' mean frequency, weighted by what each adds and taken over inverse squares, is 138 cm⁻¹.", "Optical vibrations at Γ, without the longitudinal shift, in cm⁻¹: 85 (×2), 138* (×2), 138, 171*. Those marked * are infrared-active. The lowest one's kinetic energy is 100% Br, and the highest one's 73% Co and 27% Br. With the field that a long polar wave brings, the highest frequency in any direction is 178 cm⁻¹."], "on_the_method": {"caveats": ["In BLYP, whose gaps are usually too narrow, the least direct gap is only 0.50 eV, so the index and the figures that follow from it may be too large.", "Its layers, chains or molecules are all but unbound in this functional, so its volume probably depends on where the relaxation stopped."]}}, "run_times": {"this_calculation": ["Our DFT code, BLYP DFPT Γ-point phonons, permittivity and Born charges with their ground state (12 atoms, 75 k-points, 144-point k-mesh for the field's response in a reduced basis, spin-polarised): 28 min on 16 vCPUs (Intel Xeon)."]}}